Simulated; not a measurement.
{"formula": "MoPt2", "space_group": "Immm", "property": "lattice thermal conductivity", "of": {"temperature_K": 300}, "method": {"name": "harmonic phonons by finite displacements in r²SCAN", "program": "Our DFT code for the forces and phonopy 4.13 for the interpolation, with our own scripts for the force constants and sums", "known_error": "In our tests of r²SCAN, 11 of 136 crystals with a measured structure had an imaginary mode, and in 7 crystals whose lowest mode was at 20i to 73i cm⁻¹, VASP's lay within 9 cm⁻¹ of it."}, "notes": ["The electrons are smeared by 0.15 eV, which weakens any anomaly that comes from the Fermi surface.", "In a metal an imaginary mode can depend on the functional: in our test on a compound without moments, one of about 70i cm⁻¹ in r²SCAN was a real 75 in PBEsol.", "The k-points can move a metal's low modes far: in our tests a denser mesh raised one by half in one metal, and made a large imaginary one real in another.", "Wavevectors q are in the reciprocal axes of the conventional cell.", "The values leave out spin–orbit coupling."], "structure": {"cell": {"a": 2.761, "b": 3.952, "c": 8.308}, "sites": [["Mo", "2a", 0, 0, 0], ["Pt", "4i", 0, 0, 0.3367]], "relaxed_in": "r²SCAN", "starting_structure": "a calculated one from the Materials Project"}, "values": {"conductivity_W_per_m_K": null}, "ground_state": {"method": "r²SCAN", "program": "our DFT code", "energy_above_hull_meV_per_atom": 0, "magnetic_order": "none"}, "notes_on_the_results": {"notes": ["No conductivity was calculated, since the Boltzmann equation needs every phonon to be real.", "There are imaginary modes at 4 of the 12 wavevectors that were calculated. The lowest calculated mode is 100i cm⁻¹ at q = (1/2, 1/2, 0). It has 89% of its kinetic energy on Mo and 11% on Pt, and moves the atoms mostly along a. Mo moves furthest. So the crystal, as calculated, would distort at 0 K, unless zero-point motion prevents it. Heat can make such a structure stable, which harmonic phonons can't show."]}, "run_times": {"this_property": ["Our DFT code, r²SCAN single point (3 atoms, 3,072 k-points): 6 s on 4 vCPUs (AMD EPYC).", "Our DFT code, r²SCAN single point, 38 runs: from 15 s (3 atoms, 3,072 k-points) to 1.9 min (12 atoms, 768 k-points) on 16 vCPUs, summing to 32 min.", "phonopy, phonon spectrum and thermal properties from given force constants (3 atoms): 1 s on 4 vCPUs (AMD EPYC).", "phonopy, phonon density of states from given force constants (3 atoms): 2 s on 4 vCPUs (AMD EPYC).", "Together these used 8.6 vCPU-hours."]}}